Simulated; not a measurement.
{"series": "The ions of RuCl₂₋ₙBrₙ, in the gas", "what_changes": "the number of Cl ligands that Br replaces, n", "about": "These values are gathered from the members' own records, and the series may have further members that aren't given here. A pair of members is compared in the methods that have both. The methods disagree on it if two put it in opposite orders, each by more than any stated margin, and it's otherwise too close to tell if one is within that margin. Signs are counted likewise. A percentage is null where the mean size is within the margin. Agreement between methods doesn't show that they're right.", "quantities": [{"quantity": "the vertical ionisation energy, in eV", "methods_and_checks": ["Single points in PySCF, in a triple-zeta basis with diffuse functions (quadruple zeta for CCSD(T)), on ωB97X-D3(BJ) structures, with a shared spin–orbit shift and, unless the value is vertical, zero-point energy. A member may never have been made. The check that follows covers only the members that are marked as within it. On 24 measured vertical ionisation energies of transition metals' compounds (d⁰ and d¹⁰ halides and oxides, metallocenes and two carbonyls), ωB97M-V is off by a mean of 0.22 eV (2.3%), which passes the limit of 5% that was set beforehand, as do its trends."], "members": [{"member": "RuCl2", "ωB97M-V": 10.28, "PBE0-D3(BJ)": 9.93, "r²SCAN-D4": 9.69, "B2GP-PLYP-D3(BJ)": 9.98, "CCSD(T)": 9.99}, {"member": "RuClBr", "ωB97M-V": 10.08, "PBE0-D3(BJ)": 9.7, "r²SCAN-D4": 9.47, "B2GP-PLYP-D3(BJ)": 9.73, "CCSD(T)": 9.77}, {"member": "RuBr2", "ωB97M-V": 9.9, "PBE0-D3(BJ)": 9.49, "r²SCAN-D4": 9.27, "B2GP-PLYP-D3(BJ)": 9.5, "CCSD(T)": 9.58}], "agreement": {"margin": 0.05, "all methods": {"on_each_member's_sign": {"agree": 3, "disagree": 0}, "on_each_pair's_order": {"agree": 3, "disagree": 0}}, "PBE0-D3(BJ) against ωB97M-V": {"on_each_member's_sign": {"agree": 3, "disagree": 0}, "on_each_pair's_order": {"agree": 3, "disagree": 0}, "mean_difference": -0.38, "mean_absolute_difference_as_percent_of_the_mean_size": 3.8, "mean_absolute_difference_in_changes_between_members_as_percent_of_their_mean_size": 15.8}, "r²SCAN-D4 against ωB97M-V": {"on_each_member's_sign": {"agree": 3, "disagree": 0}, "on_each_pair's_order": {"agree": 3, "disagree": 0}, "mean_difference": -0.61, "mean_absolute_difference_as_percent_of_the_mean_size": 6.0, "mean_absolute_difference_in_changes_between_members_as_percent_of_their_mean_size": 10.5}, "B2GP-PLYP-D3(BJ) against ωB97M-V": {"on_each_member's_sign": {"agree": 3, "disagree": 0}, "on_each_pair's_order": {"agree": 3, "disagree": 0}, "mean_difference": -0.35, "mean_absolute_difference_as_percent_of_the_mean_size": 3.5, "mean_absolute_difference_in_changes_between_members_as_percent_of_their_mean_size": 26.3}, "CCSD(T) against ωB97M-V": {"on_each_member's_sign": {"agree": 3, "disagree": 0}, "on_each_pair's_order": {"agree": 3, "disagree": 0}, "mean_difference": -0.307, "mean_absolute_difference_as_percent_of_the_mean_size": 3.0, "mean_absolute_difference_in_changes_between_members_as_percent_of_their_mean_size": 7.9}}}, {"quantity": "the adiabatic ionisation energy, in eV", "methods_and_checks": ["Single points in PySCF, in a triple-zeta basis with diffuse functions (quadruple zeta for CCSD(T)), on ωB97X-D3(BJ) structures, with a shared spin–orbit shift and, unless the value is vertical, zero-point energy. A member may never have been made. Each ion has the lowest form that any start reached. Other isomers weren't searched for, and may lie lower. The check that follows covers only the members that are marked as within it. On 23 measured adiabatic ionisation energies of transition metals' compounds (small oxides, carbonyls, Cp compounds and three monofluorides), ωB97M-V is off by a mean of 0.22 eV (2.9%), which passes the limit of 5% that was set beforehand, as do its trends."], "members": [{"member": "RuCl2", "ωB97M-V": 9.78, "PBE0-D3(BJ)": 9.65, "r²SCAN-D4": 9.43, "B2GP-PLYP-D3(BJ)": 9.64, "CCSD(T)": 9.78}, {"member": "RuClBr", "ωB97M-V": 9.59, "PBE0-D3(BJ)": 9.44, "r²SCAN-D4": 9.22, "B2GP-PLYP-D3(BJ)": 9.42, "CCSD(T)": 9.55}, {"member": "RuBr2", "note": "The methods disagree on the spin of RuBr2⁺: the sextet is lower in r²SCAN-D4, by up to 0.02 eV. The relaxed RuBr2⁺ is taken as the quartet in every method.", "ωB97M-V": 9.41, "PBE0-D3(BJ)": 9.25, "r²SCAN-D4": 9.03, "B2GP-PLYP-D3(BJ)": 9.21, "CCSD(T)": 9.34}], "agreement": {"margin": 0.05, "all methods": {"on_each_member's_sign": {"agree": 3, "disagree": 0}, "on_each_pair's_order": {"agree": 3, "disagree": 0}}, "PBE0-D3(BJ) against ωB97M-V": {"on_each_member's_sign": {"agree": 3, "disagree": 0}, "on_each_pair's_order": {"agree": 3, "disagree": 0}, "mean_difference": -0.147, "mean_absolute_difference_as_percent_of_the_mean_size": 1.5, "mean_absolute_difference_in_changes_between_members_as_percent_of_their_mean_size": 8.1}, "r²SCAN-D4 against ωB97M-V": {"on_each_member's_sign": {"agree": 3, "disagree": 0}, "on_each_pair's_order": {"agree": 3, "disagree": 0}, "mean_difference": -0.367, "mean_absolute_difference_as_percent_of_the_mean_size": 3.8, "mean_absolute_difference_in_changes_between_members_as_percent_of_their_mean_size": 8.1}, "B2GP-PLYP-D3(BJ) against ωB97M-V": {"on_each_member's_sign": {"agree": 3, "disagree": 0}, "on_each_pair's_order": {"agree": 3, "disagree": 0}, "mean_difference": -0.17, "mean_absolute_difference_as_percent_of_the_mean_size": 1.8, "mean_absolute_difference_in_changes_between_members_as_percent_of_their_mean_size": 16.2}, "CCSD(T) against ωB97M-V": {"on_each_member's_sign": {"agree": 3, "disagree": 0}, "on_each_pair's_order": {"agree": 3, "disagree": 0}, "mean_difference": -0.0367, "mean_absolute_difference_as_percent_of_the_mean_size": 0.4, "mean_absolute_difference_in_changes_between_members_as_percent_of_their_mean_size": 18.9}}}, {"quantity": "the adiabatic electron affinity, in eV", "methods_and_checks": ["Single points in PySCF, in a triple-zeta basis with diffuse functions (quadruple zeta for CCSD(T)), on ωB97X-D3(BJ) structures, with a shared spin–orbit shift and, unless the value is vertical, zero-point energy. A member may never have been made. Each ion has the lowest form that any start reached. Other isomers weren't searched for, and may lie lower. The check that follows covers only the members that are marked as within it. On 36 measured adiabatic electron affinities of transition metals' compounds (mostly oxides and carbonyls, with only two halides), ωB97M-V is off by a mean of 0.20 eV (9.8%), which passes the limit of 12% that was set beforehand, as do its trends."], "members": [{"member": "RuCl2", "ωB97M-V": 2.74, "PBE0-D3(BJ)": 2.48, "r²SCAN-D4": 2.47, "B2GP-PLYP-D3(BJ)": 2.67, "CCSD(T)": 2.65}, {"member": "RuClBr", "ωB97M-V": 2.82, "PBE0-D3(BJ)": 2.54, "r²SCAN-D4": 2.52, "B2GP-PLYP-D3(BJ)": 2.74, "CCSD(T)": 2.73}, {"member": "RuBr2", "ωB97M-V": 2.9, "PBE0-D3(BJ)": 2.61, "r²SCAN-D4": 2.58, "B2GP-PLYP-D3(BJ)": 2.8, "CCSD(T)": 2.8}], "agreement": {"margin": 0.05, "all methods": {"on_each_member's_sign": {"agree": 3, "disagree": 0}, "on_each_pair's_order": {"agree": 2, "disagree": 0, "too_close_to_tell": 1}}, "PBE0-D3(BJ) against ωB97M-V": {"on_each_member's_sign": {"agree": 3, "disagree": 0}, "on_each_pair's_order": {"agree": 3, "disagree": 0}, "mean_difference": -0.277, "mean_absolute_difference_as_percent_of_the_mean_size": 9.8, "mean_absolute_difference_in_changes_between_members_as_percent_of_their_mean_size": 18.7}, "r²SCAN-D4 against ωB97M-V": {"on_each_member's_sign": {"agree": 3, "disagree": 0}, "on_each_pair's_order": {"agree": 2, "disagree": 0, "too_close_to_tell": 1}, "mean_difference": -0.297, "mean_absolute_difference_as_percent_of_the_mean_size": 10.5, "mean_absolute_difference_in_changes_between_members_as_percent_of_their_mean_size": 31.2}, "B2GP-PLYP-D3(BJ) against ωB97M-V": {"on_each_member's_sign": {"agree": 3, "disagree": 0}, "on_each_pair's_order": {"agree": 3, "disagree": 0}, "mean_difference": -0.0833, "mean_absolute_difference_as_percent_of_the_mean_size": 3.0, "mean_absolute_difference_in_changes_between_members_as_percent_of_their_mean_size": 18.7}, "CCSD(T) against ωB97M-V": {"on_each_member's_sign": {"agree": 3, "disagree": 0}, "on_each_pair's_order": {"agree": 3, "disagree": 0}, "mean_difference": -0.0933, "mean_absolute_difference_as_percent_of_the_mean_size": 3.3, "mean_absolute_difference_in_changes_between_members_as_percent_of_their_mean_size": 6.3}}}, {"quantity": "the peak of the total cross section for ionisation by electrons, in Å²", "methods_and_checks": ["The binary-encounter-Bethe (BEB) model, on PySCF's Hartree–Fock orbitals with its threshold moved to DFT's ionisation energy, or on G₀W₀'s levels from ωB97X-D3(BJ). Both have core potentials beyond Ne. On 1 measured peak cross section of a transition metal's compound, BEB on Hartree–Fock's levels is off by 0.30 Å² (2.0%), but that is too few to judge."], "members": [{"member": "RuCl2", "BEB on Hartree–Fock's levels": 10.7, "BEB on G₀W₀'s levels": 12.4}, {"member": "RuClBr", "BEB on Hartree–Fock's levels": 11.5, "BEB on G₀W₀'s levels": 13.3}, {"member": "RuBr2", "BEB on Hartree–Fock's levels": 12.4, "BEB on G₀W₀'s levels": 14.2}], "agreement": {"BEB on G₀W₀'s levels against BEB on Hartree–Fock's levels": {"on_each_member's_sign": {"agree": 3, "disagree": 0}, "on_each_pair's_order": {"agree": 3, "disagree": 0}, "mean_difference": 1.77, "mean_absolute_difference_as_percent_of_the_mean_size": 15.3, "mean_absolute_difference_in_changes_between_members_as_percent_of_their_mean_size": 5.9}}}, {"quantity": "the mean static electronic polarisability, in Å³", "methods_and_checks": ["ωB97M-V without its VV10 term, in PySCF, with all electrons in x2c-TZVPPall and diffuse functions. The polarisability is the electronic part alone, from the dipole in small static fields. The check that follows covers only the members that are marked as within it. On 16 measured polarisabilities (of hydrides, halides, three metallocenes and OsO4), ωB97M-V is off by a mean of 0.31 Å³ (3.6%), which passes the limit of 6% that was set beforehand, as do its trends."], "members": [{"member": "RuCl2", "ωB97M-V": 9.79}, {"member": "RuClBr", "ωB97M-V": 11.2}, {"member": "RuBr2", "ωB97M-V": 12.6}]}]}